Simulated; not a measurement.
{"formula": "SrTeO3·H2O", "space_group": "P2_1/c", "property": "lattice thermal conductivity", "of": {"temperature_K": 300}, "method": {"name": "the phonons' Boltzmann equation with three-phonon, four-phonon and isotope scattering, and wave-like tunnelling between branches, on forces from r²SCAN+rVV10", "program": "The DFT code, phono3py 4.13 and FourPhonon 1.3, with our own scripts for the force constants", "known_error": "In our tests near 300 K, some in PBEsol, crystals that were too anharmonic for this method or had imaginary modes came out at 0.3 to 4 times the measured value."}, "notes": ["The crystal is taken as perfectly ordered, and any mixing of its elements on one kind of site, as in a solid solution, would usually lower the conductivity, and greatly if their masses differ widely.", "An element's sites are numbered in the order in which the structure lists them.", "Wavevectors q are in the reciprocal axes of the conventional cell.", "The values leave out spin–orbit coupling.", "The remaining notes are on the crystal's structure and ground state.", "The gap in r²SCAN+rVV10 is typically 20 to 30% too narrow, by our tests."], "caution": "Some of these results are doubtful; see the notes after them.", "values": {"conductivity_W_per_m_K": null}, "structure": {"cell": {"a": 7.647, "b": 7.13, "c": 8.286, "beta": 107.27}, "sites": [["Sr", "4e", 0.1028, 0.143, 0.3361], ["H", "4e", 0.3039, 0.053, 0.709], ["H", "4e", 0.4913, 0.0817, 0.6688], ["Te", "4e", 0.2909, 0.6801, 0.5076], ["O", "4e", 0.0669, 0.6924, 0.9493], ["O", "4e", 0.2002, 0.0187, 0.8571], ["O", "4e", 0.2801, 0.5806, 0.7135], ["O", "4e", 0.357, 0.0832, 0.616]], "relaxed_in": "r²SCAN+rVV10", "starting_structure": "a calculated one from the Materials Project"}, "ground_state": {"method": "r²SCAN+rVV10", "program": "dft", "energy_above_hull_meV_per_atom": 0, "magnetic_order": "none"}, "notes_on_the_results": {"notes": ["The conductivity isn't settled, since the calculation gives its phonons a mean width of 11.8% of their frequencies, which is too wide for the method, whose limit is 8%. That width may be the method's error, since the crystal has stiff bonds, with phonons up to 3304 cm⁻¹, and where such bonds swing, as in a molecular ion, this method can overstate four-phonon scattering. Without four-phonon scattering, whose calculated rates are unsure once they are so high, the mean width would be 3.4%. The fitted force constants give no imaginary phonon.", "Much of the heat would pass by tunnelling between modes, which this method overestimates in a crystal of weakly bound layers, chains or molecules. The solution itself came to 1.16 W/(m K), as a mean over directions. That and the figures below may be far off, and count as no values. In our tests, crystals that were too anharmonic mostly came out at 0.4 to 0.9 times their measured conductivities, but CuI at 4 times. The force constants were fitted to the forces in 70 randomly displaced supercells, with Born charges found by perturbation theory with r²SCAN.", "By direction, the solution came to 1.23 W/(m K) along a, 0.86 along b and 1.45 along c, and its principal values are 0.86, 1.14 and 1.47. The lowest lies along b. The lowest isn't settled, since much of it is tunnelling between modes, which this method overestimates across weakly bound layers or chains.", "The heat capacity is 2.02 MJ/(m³ K). In displacements as large as classical thermal motion's, the cubic forces are 20% of the harmonic ones. The strongest bonds set that figure, which says little of a loosely held atom. Over all the modes, most of which carry little heat, the phonons' widths are on average 11.8% of their frequencies, and would be 3.4% without four-phonon scattering. Four-phonon collisions make 44% of the scattering of those that carry the heat.", "Half of the heat is carried by phonons below 36 cm⁻¹, and nine tenths below 164, in a spectrum that reaches 3304 and whose widest gap runs from 1682 to 3105. Half is carried by free paths of over 9.0 nm, in modes that hold 0.58% of the heat capacity. Half is carried by phonons that are faster than 1.9 km/s, and half by those that live longer than 3.0 ps. These medians follow whichever modes still carry the heat, so more scattering can raise them.", "By frequency, in steps of 25 cm⁻¹ from zero, the shares of the heat are 28, 40, 9, 4, 1, 5, 4, 2, 1 and 1%, with 4% above 250. By branch, counted from the lowest at each wavevector, the first 6 carry 19, 36, 16, 3, 3 and 1%, and the other 90 together 22%.", "These are the 8 modes with the largest shares of the heat on this mesh of 175 wavevectors, each with its number of equivalent wavevectors, its frequency, speed and lifetime, and their joint share: branch 2 at q = (1/5, 0, 0), ×2, 21 cm⁻¹, 2.3 km/s, 34 ps, 7.0%; branch 2 at q = (0, 0, 1/5), ×2, 20 cm⁻¹, 2.4 km/s, 27 ps, 5.9%; branch 1 at q = (1/5, 0, −1/5), ×2, 19 cm⁻¹, 1.7 km/s, 40 ps, 4.5%; branch 3 at q = (1/5, 0, 0), ×2, 33 cm⁻¹, 3.5 km/s, 8.6 ps, 4.3%; branch 3 at q = (1/5, 1/7, 0), ×4, 36 cm⁻¹, 2.8 km/s, 6.2 ps, 3.1%; branch 2 at q = (0, 1/7, 1/5), ×4, 30 cm⁻¹, 2.7 km/s, 6.2 ps, 2.7%; branch 2 at q = (1/5, 0, −1/5), ×2, 20 cm⁻¹, 1.9 km/s, 17 ps, 2.5%; branch 2 at q = (1/5, 1/7, −1/5), ×4, 29 cm⁻¹, 2.4 km/s, 6.3 ps, 2.4%. The modes nearest Γ also stand for the longer waves that the mesh misses, so their shares, and those of the lowest frequencies, depend on the mesh. The four-phonon rates are sampled at random, so the lifetime and share of a mode that is scattered mostly that way can be far off.", "It would be 59% higher without four-phonon scattering, the same with one isotope of each element, and the same by relaxation times. Tunnelling between modes gives 52% of it, or 0.60 W/(m K), which is left out of the shares of the heat above. Our own correction for the longest sound waves, which phono3py's mesh samples poorly, gives 10% of the conductivity. In grains of 100 nm, whose walls scatter every phonon, it is 1.06 W/(m K), or 91% as much. That includes 0.60 W/(m K) of tunnelling, which was calculated again with the walls' scattering added to the modes' widths. Of the heat in those grains, tunnelling aside, half is carried below 38 cm⁻¹ and nine tenths below 177, and the lowest three branches carry 65%. Tunnelling isn't calculated again for the mean values without four-phonon scattering and with one isotope of each element, but is held at 0.60 W/(m K).", "By the fitted force constants, the lowest optical mode at Γ is 44 cm⁻¹, with 45% of its kinetic energy on Te, 30% on Sr and 25% on O (13% on O3); and the lowest mode of the waves that double the cell, at q = (1/2, 0, 0), is 18 cm⁻¹, moving the atoms mostly along b, with 45% of its kinetic energy on Te, 31% on Sr and 24% on O. Under 40 cm⁻¹ the fit can be off by tens of cm⁻¹, and can hide a weak instability. A mode can be low because its atoms are heavy, so these shares needn't show which atom is held most loosely.", "At 300 K its phonons are strongly damped. Heat then also shifts their frequencies, which is left out, and can change the value by a third or more. The widths and the four-phonon share may be too high, and the conductivity too low, since the crystal has stiff bonds, with phonons up to 3304 cm⁻¹, and where such bonds swing, as in a molecular ion, this method can overstate four-phonon scattering. Hydrogen's zero-point motion is large, and its effect on the force constants is left out. In our test, r²SCAN gave LiH 1.5 times its measured conductivity, and NaH 3 times a pressed pellet's.", "A separate calculation of its harmonic spectrum, by frozen waves, found no imaginary mode at its own wavevectors."]}, "run_times": {"this_property": ["Drawing of randomly displaced supercells: 4 s on 4 vCPUs (AMD EPYC).", "r²SCAN+rVV10 single point, 74 runs: from 8 s (96 atoms, 2 k-points) to 49 s (160 atoms, 2×2×2 k-mesh) on 16 vCPUs (AMD EPYC), summing to 22 min.", "r²SCAN DFPT permittivity and Born charges with their ground state (32 atoms, 24 k-points, further k-points of its own for the field's response): 25 s on 16 vCPUs (AMD EPYC).", "phono3py and FourPhonon, phonon Boltzmann transport with three-phonon scattering and randomly sampled four-phonon processes, after a fit of force constants to given forces (32 atoms, 175 three-phonon q-points): 13 min on 16 vCPUs (AMD EPYC).", "Together these used 9.6 vCPU-hours."]}}